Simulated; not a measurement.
{"formula": "CsVOF3", "space_group": "Pbam", "property": "orbital make-up of the electronic states", "method": {"name": "r²SCAN+U (U = 1 eV on V), with Löwdin's projections of the states", "program": "our DFT code", "known_error": "In our tests on eleven compounds of Cr to Ni, VASP's U, which acts on other orbitals than our DFT code's, gave the d states 1 to 9 points more of the valence edge, in one made the lowest empty state another band's, and moved the d states' centre up by up to 0.4 eV and the anion's p down by up to 0.6 in the five where those were compared, while another choice of orbitals often changes a share by 10 to 60% of itself."}, "notes": ["Our DFT code projects the states on free atoms' orbitals, made orthogonal by Löwdin's method, and our own script averages over energy, so counts and shares are approximate.", "A shell's centre is the mean energy of the middle 80% of its filled states, over all its element's atoms, and its marks are the means around their 10% and 90% points. Its count includes its share of the bonds, so a formally empty shell has one too.", "What a shell has below the lowest energy that is counted, as in the 2s bands of N, O and F, is left out, so its count can be short.", "Energies are from the valence-band top, and states are counted down to −12 eV, or −17 for Cs 5p. A shell may have gaps between its marks, so its centre is a mean and needn't be a level. Weight in a distant band can pull a mark far out, and the centre too.", "The U lowers the filled states of the shell that it acts on and raises the empty ones, so these figures depend on its size.", "The shares of the highest filled and the lowest empty state are means over any states that are degenerate with them. Those within 0.3 eV can differ, since a flatter band nearby can outweigh that state.", "The rest of the states lies in shells that aren't named, such as most elements' outer s, or in no orbital, as between the atoms. Most metals' empty p shells aren't projected on, so their neighbours' counts and shares take in part of that weight.", "The empty d shell of Cs isn't projected on, so the other atoms' shares take in part of that weight.", "These states are calculated without spin–orbit coupling, which would split Cs 5p.", "The remaining notes are on the crystal's structure and ground state.", "In our tests on five chlorides and bromides, the gap in r²SCAN with a U was up to 1.5 eV too narrow. We have tested no fluoride, whose gap may be several eV too narrow.", "r²SCAN+U can choose the wrong magnetic order, or give one to a crystal that really has none.", "A U can give moments to a compound with one d electron that really has none, as it does the metal SrVO₃, and VO₂, whose ions really pair."], "caution": "The crystal's structure or ground state is in some doubt; see the notes after the results.", "values": {"filled_shells": {"Cs 5p": {"electrons_per_atom": 6.0, "centre_eV": -7.01, "lower_mark_eV": -7.5, "upper_mark_eV": -5.7}, "V 3d": {"electrons_per_atom": 2.9, "centre_eV": -3.23, "lower_mark_eV": -5.9, "upper_mark_eV": 0.0}, "O 2p": {"electrons_per_atom": 4.6, "centre_eV": -3.06, "lower_mark_eV": -4.5, "upper_mark_eV": -2.5}, "F 2p": {"electrons_per_atom": 5.7, "centre_eV": -4.39, "lower_mark_eV": -6.1, "upper_mark_eV": -3.0}}, "shares_within_0.3_eV_of_the_valence_band_top_percent": {"V 3d": 79, "F 2p": 19, "the rest": 2}, "shares_within_0.3_eV_of_the_conduction_band_bottom_percent": {"V 3d": 70, "O 2p": 23, "F 2p": 3, "the rest": 4}, "shares_of_the_highest_filled_state_percent": {"V 3d": 79, "F 2p": 20, "the rest": 2}, "shares_of_the_lowest_empty_state_percent": {"V 3d": 71, "O 2p": 22, "F 2p": 2, "the rest": 5}}, "structure": {"cell": {"a": 9.118, "b": 11.584, "c": 3.909}, "sites": [["Cs", "4g", 0.007, 0.1981, 0], ["V", "4h", 0.1777, 0.5317, 0.5], ["O", "4h", 0.165, 0.9703, 0.5], ["F", "4g", 0.1517, 0.5455, 0], ["F", "4h", 0.0451, 0.3999, 0.5], ["F", "4h", 0.2245, 0.6898, 0.5]], "relaxed_in": "r²SCAN+U (U = 1 eV on V)", "starting_structure": "a measured one from the Crystallography Open Database"}, "ground_state": {"method": "r²SCAN+U", "program": "our DFT code", "energy_above_hull_meV_per_atom": 0, "magnetic_order": "antiferromagnetic"}, "notes_on_the_results": {"notes": ["The highest energy at which Cs 5p holds most of the states is −6.47 eV, with no empty range between that and the next filled states.", "The remaining notes are on the crystal's structure and ground state.", "The electrons with a U may settle in several states, and this is the lowest that a search found in this cell."]}, "run_times": {"this_property": ["Our DFT code, r²SCAN+U single point with density of states (48 atoms, 4×4×4 k-mesh, 8×8×8 k-mesh for the density of states, spin-polarised): 6.7 min on 16 vCPUs (AMD EPYC)."]}}